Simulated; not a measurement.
{"material": "amorphous Al₅₄Si₂₆Hf₂₀ oxynitride with 28% N", "family": "amorphous high-κ oxides", "design": {"base": "Al", "second": "Si", "second_percent": 26, "third": "Hf", "third_percent": 20, "fourth": null, "fourth_percent": 0, "nitrogen": 28}, "nominal_atomic_percent": {"Al": 21.45, "Hf": 7.94, "N": 16.88, "O": 43.4, "Si": 10.33}, "method": "One cell of this glass, which learned potentials quenched from the melt and DFT then relaxed. One cell's values scatter about the glass's. Springs kept the hot anions from pairing. So fast a quench leaves more disorder than a real glass has, and the composition may really crystallise or unmix. VASP then calculated the cells in r²SCAN+rVV10 at one k-point, without spin. A cell counts as relaxed if no force is over 0.15 eV/Å. A learned potential proposes how the ions follow a strain or a field, and directions in which it slides are pinned. That can leave one cell's modulus a fifth too high. The moduli are Voigt's averages, an upper bound. Neighbours are counted within 1.32 times the cation's usual distance to its three nearest anions, and their means are over the cations. The mean bond length averages each kind of bond's median. The formation energy is from the elements' crystals and molecules, whose runs had their own cutoff and k-meshes, with no correction. The electrons' responses are plain r²SCAN's. The spectrum is of independent electrons on a finer mesh, with the empty bands raised by HSE06's shift. Tauc's line is fitted where α is 30,000 to 200,000 per cm, and no gap is given where it ends well below the cells' lowest transitions. The index is at 633 nm, from ε∞ in a finite field, with that spectrum's dispersion.", "check_against_measurements": {"summary": "Against measurements on dense films and bulk glasses of oxides and oxynitrides, this method's mean error, and its root-mean-square error in a change, were: density 1% low and 5% (45 cases); Young's modulus 18% low and 21% (29 cases); index 1% high and 3% (34 cases); dielectric constant κ 3% low and 37% (76 cases); Tauc gap 13% low and 23% (31 cases, and 1 with no value). Over amorphous materials of all sorts, they were 1% high and 2% for 50 bond lengths, and 1% high and 13% for 53 coordination numbers. No formation energy or thermal conductivity was compared.", "properties": {"density": {"bar": "met", "least_change_taken_as_resolved": "12%"}, "Young's modulus": {"bar": "missed, with an error in a change of 21% (23% among films), against a bar of 11% and 64% for predicting no change", "least_change_taken_as_resolved": "26%"}, "refractive index": {"bar": "missed, with an error in a change of 4.1% among films, against a bar of 3.5% and 19% for predicting no change", "least_change_taken_as_resolved": "7%"}, "dielectric constant κ": {"bar": "missed, with an error in a change of 37% (45% among films), against a bar of 15% and 90% for predicting no change", "least_change_taken_as_resolved": "57%"}, "Tauc gap": {"bar": "missed, with an error in a change of 23%, against a bar of 9% and 39% for predicting no change", "least_change_taken_as_resolved": "26%"}, "mean bond length": {"bar": "missed, with an error in a change of 2.7% among films, against a bar of 2% and 22% for predicting no change", "least_change_taken_as_resolved": "4%"}, "mean coordination number": {"bar": "missed, with an error in a change of 13% (15% among films), against a bar of 10% and 69% for predicting no change", "least_change_taken_as_resolved": "17%"}}}, "atoms_in_the_cell": {"Al": 21, "Hf": 8, "N": 17, "O": 44, "Si": 11}, "density_g_per_cm3": 4.617, "youngs_modulus_gpa": 170.222, "mean_coordination": 4.775, "mean_bond_length_angstrom": 1.894, "formation_energy_ev_per_atom": -2.657, "static_dielectric_constant": 10.13, "refractive_index": 1.878, "tauc_gap_ev": 4.504, "bulk_modulus_gpa": 139.9, "shear_modulus_gpa": 65.611, "electronic_dielectric_constant": 3.437, "hse06_gap_between_levels_at_gamma_ev": 4.453, "failures": [], "structure_from_the_learned_potential": {"cubic_cell_side_angstrom": 10.539, "positions_angstrom": {"Al": [[2.831, 8.985, 4.322], [2.385, 0.798, 2.349], [3.957, 3.356, 2.101], [2.629, 5.548, 3.931], [9.935, 9.27, 1.225], [9.203, 1.28, 1.014], [6.304, 0.497, 8.341], [2.973, 7.99, 8.461], [2.887, 5.083, 9.03], [7.371, 9.736, 2.477], [1.883, 1.431, 5.567], [0.672, 1.964, 7.968], [9.53, 2.684, 5.346], [7.961, 5.856, 9.948], [10.347, 5.335, 4.008], [0.68, 3.209, 2.83], [0.554, 9.0, 6.494], [5.001, 6.49, 5.026], [9.03, 10.231, 8.757], [7.266, 5.61, 3.749], [2.085, 8.978, 1.01]], "Hf": [[3.124, 0.419, 9.082], [0.062, 7.182, 8.833], [10.492, 10.508, 3.898], [5.831, 3.195, 9.266], [4.956, 7.482, 1.742], [5.258, 1.171, 4.587], [1.196, 6.17, 0.881], [5.229, 0.878, 1.147]], "N": [[7.245, 9.689, 9.069], [0.497, 8.022, 0.405], [5.35, 3.009, 0.971], [1.515, 9.95, 5.23], [8.889, 6.331, 4.003], [1.109, 5.136, 2.712], [6.192, 7.102, 10.515], [7.741, 4.109, 0.05], [10.324, 2.852, 0.976], [2.586, 4.27, 7.457], [4.94, 1.218, 9.384], [0.562, 2.925, 6.376], [7.309, 1.979, 8.667], [5.336, 3.619, 7.216], [1.29, 1.634, 3.701], [9.901, 5.559, 10.397], [8.271, 3.406, 6.514]], "O": [[4.35, 6.912, 8.308], [7.185, 4.239, 2.698], [3.317, 0.576, 0.727], [1.871, 4.325, 10.321], [4.508, 4.943, 9.77], [3.928, 9.426, 7.68], [1.182, 5.36, 5.234], [5.428, 7.847, 6.063], [8.112, 8.73, 1.038], [5.92, 0.118, 6.59], [1.995, 0.914, 7.4], [3.519, 2.322, 5.59], [5.838, 6.685, 3.364], [1.596, 7.879, 7.365], [6.313, 0.542, 3.046], [6.292, 2.746, 4.898], [8.511, 7.434, 9.353], [3.783, 4.913, 2.709], [10.125, 9.076, 8.027], [0.11, 5.542, 7.608], [3.03, 7.337, 1.278], [1.546, 1.832, 9.587], [6.764, 5.455, 8.617], [9.304, 1.016, 4.972], [7.557, 1.841, 1.184], [4.073, 1.681, 2.919], [4.244, 9.871, 5.002], [2.729, 9.149, 9.829], [2.28, 2.687, 1.6], [7.666, 8.754, 3.85], [0.935, 10.406, 1.611], [3.892, 5.015, 5.287], [9.777, 3.2, 8.942], [9.609, 0.084, 10.358], [9.009, 0.118, 2.316], [2.046, 6.576, 9.408], [10.164, 8.547, 2.974], [5.675, 9.319, 1.523], [9.601, 1.116, 7.763], [6.513, 5.291, 5.359], [2.927, 9.54, 2.661], [3.313, 7.244, 4.27], [9.766, 8.582, 5.428], [9.827, 3.633, 3.899]], "Si": [[1.052, 4.574, 6.705], [6.976, 3.37, 1.393], [5.447, 6.201, 9.208], [3.851, 3.775, 6.411], [8.63, 2.515, 7.893], [1.383, 2.871, 0.263], [9.457, 3.949, 10.415], [7.386, 8.404, 10.12], [4.946, 9.319, 6.398], [9.061, 7.98, 4.096], [6.647, 3.805, 6.099]]}}, "structure_relaxed_by_dft": {"cubic_cell_side_angstrom": 10.529, "positions_angstrom": {"Al": [[2.833, 8.983, 4.314], [2.392, 0.79, 2.335], [3.947, 3.35, 2.109], [2.628, 5.545, 3.93], [9.918, 9.255, 1.215], [9.184, 1.276, 1.004], [6.289, 0.503, 8.332], [2.972, 7.985, 8.453], [2.882, 5.086, 9.022], [7.36, 9.736, 2.481], [1.881, 1.424, 5.558], [0.681, 1.96, 7.962], [9.519, 2.676, 5.337], [7.965, 5.853, 9.954], [10.346, 5.327, 4.002], [0.684, 3.193, 2.832], [0.563, 9.003, 6.487], [5.006, 6.476, 5.024], [9.008, 10.224, 8.742], [7.259, 5.601, 3.744], [2.073, 8.965, 0.995]], "Hf": [[3.122, 0.422, 9.081], [0.056, 7.187, 8.821], [10.472, 10.484, 3.888], [5.839, 3.205, 9.268], [4.918, 7.493, 1.773], [5.248, 1.175, 4.585], [1.191, 6.161, 0.874], [5.232, 0.882, 1.145]], "N": [[7.222, 9.679, 9.056], [0.486, 8.015, 0.382], [5.337, 3.018, 0.98], [1.533, 9.957, 5.227], [8.884, 6.322, 3.997], [1.116, 5.121, 2.703], [6.153, 7.114, 10.521], [7.726, 4.1, 0.048], [10.309, 2.844, 0.976], [2.588, 4.253, 7.455], [4.94, 1.235, 9.379], [0.569, 2.915, 6.361], [7.311, 1.972, 8.669], [5.339, 3.623, 7.215], [1.293, 1.624, 3.695], [9.882, 5.557, 10.39], [8.266, 3.403, 6.509]], "O": [[4.332, 6.888, 8.301], [7.199, 4.222, 2.703], [3.314, 0.573, 0.715], [1.859, 4.319, 10.306], [4.501, 4.929, 9.767], [3.94, 9.421, 7.678], [1.193, 5.35, 5.227], [5.433, 7.835, 6.06], [8.087, 8.734, 1.04], [5.922, 0.126, 6.575], [2.0, 0.912, 7.392], [3.521, 2.321, 5.576], [5.843, 6.683, 3.36], [1.596, 7.884, 7.364], [6.309, 0.552, 3.045], [6.282, 2.75, 4.888], [8.493, 7.435, 9.359], [3.783, 4.916, 2.709], [10.101, 9.068, 8.011], [0.114, 5.531, 7.603], [3.01, 7.32, 1.273], [1.545, 1.827, 9.581], [6.762, 5.456, 8.628], [9.29, 1.007, 4.97], [7.532, 1.826, 1.163], [4.066, 1.669, 2.908], [4.252, 9.858, 4.988], [2.738, 9.133, 9.821], [2.278, 2.681, 1.6], [7.66, 8.755, 3.856], [0.933, 10.385, 1.612], [3.892, 5.015, 5.285], [9.772, 3.196, 8.936], [9.596, 0.075, 10.345], [8.998, 0.122, 2.312], [2.034, 6.572, 9.398], [10.15, 8.53, 2.956], [5.662, 9.315, 1.524], [9.597, 1.118, 7.756], [6.51, 5.289, 5.354], [2.937, 9.516, 2.643], [3.315, 7.242, 4.255], [9.777, 8.594, 5.404], [9.825, 3.627, 3.896]], "Si": [[1.055, 4.559, 6.702], [6.961, 3.364, 1.395], [5.439, 6.197, 9.213], [3.855, 3.772, 6.407], [8.623, 2.511, 7.888], [1.376, 2.866, 0.266], [9.444, 3.945, 10.407], [7.353, 8.399, 10.114], [4.953, 9.313, 6.388], [9.049, 7.97, 4.092], [6.646, 3.799, 6.097]]}}, "run_times": ["melt and quench on the learned potential PET-MAD-S 1.6 (with VASP's single points, to correct its pressure), 6 runs (98 to 103 atoms): 7,643 to 10,694 s each on 4 vCPUs (AMD EPYC).", "r²SCAN+rVV10 relaxation in VASP, 6 runs (98 to 103 atoms): 218 to 597 s each on 16 vCPUs (AMD EPYC, Intel Xeon).", "r²SCAN response to a field in VASP, 4 runs (98 to 103 atoms): 652 to 1,849 s each on 16 vCPUs (AMD EPYC, Intel Xeon).", "r²SCAN+rVV10 force constants in VASP, 4 runs (98 to 103 atoms): 373 to 553 s each on 16 vCPUs (AMD EPYC, Intel Xeon).", "r²SCAN+rVV10 elastic constants in VASP, 6 runs (98 to 103 atoms): 556 to 923 s each on 16 vCPUs (AMD EPYC, Intel Xeon).", "HSE06 levels in VASP, 4 runs (98 to 103 atoms): 104 to 179 s each on 16 vCPUs (AMD EPYC, Intel Xeon).", "r²SCAN optical spectrum in VASP, 4 runs (98 to 103 atoms): 537 to 687 s each on 16 vCPUs (AMD EPYC)."]}